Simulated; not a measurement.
{"formula": "FrAgPS3", "space_group": "C2/m", "property": "electric field gradients and quadrupole couplings", "method": {"name": "r²SCAN+rVV10", "program": "dft", "known_error": "In our tests on 74 crystals, 83 quadrupole couplings of various elements lay typically 10% from the measured ones, and within 25% four times in five, though small ones can be far off."}, "notes": ["The gradients are for atoms at rest. Vzz is the tensor's principal value of largest size. A coupling is the size of eQVzz/h, for the isotope's tabulated quadrupole moment Q (Stone, IAEA, INDC(NDS)-0833, 2021). A site's number counts its element's sites in the structure's order.", "We haven't compared a gradient at Fr with measurement, so the known error doesn't cover it.", "The values leave out spin–orbit coupling.", "The remaining notes are on the crystal's structure and ground state.", "Nearly all the compounds of Fr from which the hull is built are copies of like elements' compounds, so a missing competing phase is likelier than usual.", "r²SCAN+rVV10 puts Cu's and Ag's filled d levels too high, so such a compound's gap is typically 0.6 to 1.1 eV too narrow, and can close."], "structure": {"cell": {"a": 12.738, "b": 7.204, "c": 7.921, "beta": 108.91}, "sites": [["Fr", "4i", 0.1952, 0, 0.7229], ["Ag", "4g", 0, 0.2653, 0], ["P", "4i", 0.4811, 0, 0.3503], ["S", "4i", 0.3182, 0, 0.2266], ["S", "8j", 0.0615, 0.2625, 0.3146]], "relaxed_in": "r²SCAN+rVV10", "starting_structure": "a guess, made by putting other elements into another crystal's structure, with its cell estimated from like compounds, by learned potentials and a fit to DFT's volumes"}, "values": {"sites": {"Fr": {"Vzz_1e21_V_per_m2": 13.6, "asymmetry": 0.65}, "Ag": {"Vzz_1e21_V_per_m2": -23.0, "asymmetry": 0.15}, "P": {"Vzz_1e21_V_per_m2": -1.69, "asymmetry": 0.5}, "S1": {"Vzz_1e21_V_per_m2": 19.3, "asymmetry": 0.21, "Vzz_axis": "towards a neighbouring P", "isotope": "33S", "quadrupole_coupling_size_MHz": 32.4, "highest_NQR_line_MHz": 16.3}, "S2": {"Vzz_1e21_V_per_m2": 17.3, "asymmetry": 0.76, "Vzz_axis": "towards a neighbouring P", "isotope": "33S", "quadrupole_coupling_size_MHz": 29.0, "highest_NQR_line_MHz": 15.9}}}, "ground_state": {"method": "r²SCAN+rVV10", "program": "dft", "energy_above_hull_meV_per_atom": 0, "magnetic_order": "none"}, "notes_on_the_results": {"notes": ["By Löwdin's projections, S1's p orbital along the axis of Vzz holds 1.18 electrons, and the two across it 1.78 each on average; S2's p orbital along the axis of Vzz holds 1.21 electrons, and the two across it 1.75 each on average. These counts move charge from anions to cations, so they compare only between sites with like neighbours, and to about 0.03 electron. In our tests such counts followed large changes of a gradient, but not always those of about 10%."]}, "run_times": {"this_property": ["r²SCAN+rVV10 single point with electric field gradients (12 atoms, 100 k-points): 7 s on 16 vCPUs (AMD EPYC).", "r²SCAN+rVV10 single point (12 atoms, 100 k-points): 19 s on 16 vCPUs (Intel Xeon).", "Together these used 6.9 vCPU-minutes."]}}